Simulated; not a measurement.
{"formula": "V4CrCo", "space_group": "P4/mmm", "property": "Bader charges", "method": {"name": "r²SCAN, with Bader's analysis of the density", "program": "our DFT code", "known_error": "In our tests on over 100 crystals, our DFT code's and VASP's mean charges of an element differed by 0.01 e in the median, and by about 0.3 e at most, in perchlorates, where our DFT code's match a calculation with all the electrons."}, "notes": ["Sites are numbered by element in the order of the structure's list, and are given only where an element's atoms differ by 0.05 e or more.", "A Bader charge is not an oxidation state: in a salt it's usually smaller, and in an alloy it also counts how the atoms share the space.", "Our own script averages the atoms' charges, and gives any maximum of the density on a bond between two like atoms of a non-metal or metalloid to those atoms.", "Electrons between the atoms, as in an electride, count as an atom's unless the density has a maximum there.", "The remaining notes are on the crystal's structure and ground state.", "r²SCAN puts the magnetic metals Cr, Fe and Co too low in energy beside many of their compounds, so one that has been made can seem unstable, most of all where that element is among its competing phases.", "r²SCAN can give a metal moments that are too large, or that the real one lacks, and can choose the wrong order."], "values": {"mean_charges_e": {"V": 0.37, "Cr": -0.46, "Co": -1.03}, "charges_of_unlike_sites_e": {"V1": 0.42, "V2": 0.33}, "mean_basin_volumes_Å3": {"V": 11.8, "Cr": 13.5, "Co": 14.8}}, "structure": {"cell": {"a": 2.911, "c": 8.888}, "sites": [["V", "2g", 0, 0, 0.3367], ["V", "2h", 0.5, 0.5, 0.1624], ["Cr", "1a", 0, 0, 0], ["Co", "1d", 0.5, 0.5, 0.5]], "relaxed_in": "r²SCAN", "starting_structure": "a calculated one from the Alexandria database"}, "ground_state": {"method": "r²SCAN", "program": "our DFT code", "energy_above_hull_meV_per_atom": 50, "magnetic_order": "ferrimagnetic"}, "run_times": {"this_property": ["Our DFT code, r²SCAN single point with Bader charges (6 atoms, 1,152 k-points, spin-polarised): 72 s on 4 vCPUs (AMD EPYC)."]}}